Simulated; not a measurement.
{"formula": "Cu5Si2S7", "space_group": "Cc", "property": "relaxed structure and formation energy", "method": {"name": "r²SCAN", "program": "dft", "known_error": "On compounds other than oxides and halides in our tests, it missed measured formation enthalpies by 0.06 eV per atom and volumes by 1.6% on average. Its competing phases and elements may have used any of our builds. Put on one zero, their energies agreed within 0.13 meV per atom in nine of ten, but about one magnetic run in fifty ended in another state."}, "notes": ["A learned potential took the relaxation's first steps, and DFT finished it. No distortion of lower symmetry was looked for, except any that an order of spins or orbitals brings, so the crystal may be unstable against one.", "The hull is built from a list of measured and predicted phases of these elements, in the same method. Most of those were relaxed by a learned potential and then loosely by DFT, which in a few left the potential's cell as it was.", "In our tests the cohesive energies of 22 transition metals missed by 0.4 eV per atom on average, and a compound carries its elements' errors in proportion.", "The states at the Fermi level are averaged over about 0.1 eV.", "A label such as Cu1 counts that element's sites, in the structure's order.", "The formation energy is relative to fcc Cu, diamond Si and orthorhombic S₈.", "A real form can lie above another if it is made at high pressure or temperature. DFT can also misrank two forms, as r²SCAN puts rutile above anatase, and hcp Co above bcc."], "structure": {"cell": {"a": 16.249, "b": 6.304, "c": 9.544, "beta": 92.19}, "sites": [["Cu", "4a", 0, 0.1464, 0], ["Cu", "4a", 0.0682, 0.3261, 0.3533], ["Cu", "4a", 0.2147, 0.3355, 0.0727], ["Cu", "4a", 0.2846, 0.1762, 0.4361], ["Cu", "4a", 0.4292, 0.1718, 0.1474], ["Si", "4a", 0.1395, 0.1713, 0.7077], ["Si", "4a", 0.3554, 0.3356, 0.7755], ["S", "4a", 0.0391, 0.3266, 0.802], ["S", "4a", 0.1076, 0.1491, 0.1593], ["S", "4a", 0.171, 0.3302, 0.5215], ["S", "4a", 0.2475, 0.1695, 0.8631], ["S", "4a", 0.3195, 0.3443, 0.2348], ["S", "4a", 0.3915, 0.1692, 0.5934], ["S", "4a", 0.4516, 0.3204, 0.9339]], "relaxed_in": "r²SCAN", "before_relaxation": {"source": "a measured one from the Crystallography Open Database", "space_group": "Cc", "cell": {"a": 16.216, "b": 6.317, "c": 9.597, "beta": 92.38}, "sites": [["Cu", "4a", 0, 0.1413, 0], ["Cu", "4a", 0.0677, 0.3241, 0.3529], ["Cu", "4a", 0.2137, 0.3349, 0.0734], ["Cu", "4a", 0.2841, 0.1821, 0.438], ["Cu", "4a", 0.4295, 0.1731, 0.1495], ["Si", "4a", 0.1404, 0.171, 0.7108], ["Si", "4a", 0.3543, 0.333, 0.7776], ["S", "4a", 0.0433, 0.325, 0.8042], ["S", "4a", 0.1104, 0.1447, 0.1613], ["S", "4a", 0.1722, 0.3302, 0.5248], ["S", "4a", 0.2503, 0.1693, 0.8605], ["S", "4a", 0.3215, 0.3502, 0.2365], ["S", "4a", 0.3938, 0.168, 0.5963], ["S", "4a", 0.4514, 0.3163, 0.9335]]}}, "values": {"formation_energy_eV_per_atom": -0.543, "energy_above_hull_meV_per_atom": 8, "cohesive_energy_eV_per_atom": 4.08, "band_gap_eV": 0.0, "states_at_fermi_level_per_eV_per_atom": 0.53, "unenhanced_sommerfeld_coefficient_mJ_per_K2_per_mol_of_atoms": 1.26, "density_g_per_cm3": 4.07, "volume_Å3_per_atom": 17.45, "magnetic_order": "none", "dimensions_of_bonding": 3, "is_polar": true, "nearest_neighbours_Å": {"Si–S": 2.12, "Cu–S": 2.25}, "neighbours": {"Cu1, Cu2, Cu3, Cu4 and Cu5": "4 S at 2.25 to 2.36 Å [CuS₄ tetrahedron, angles 104 to 116°]", "Si1 and Si2": "4 S at 2.12 to 2.25 Å [SiS₄ tetrahedron, angles 106 to 114°]", "S1, S2, S3, S5, S6 and S7": "1 Si at 2.12 to 2.13 Å and 3 Cu at 2.25 to 2.32 Å", "S4": "2 Si at 2.23 and 2.25 Å and 2 Cu at 2.34 and 2.36 Å"}, "shortest_distances_of_other_pairs_Å": {"Cu–Cu": 3.49, "Cu–Si": 3.54, "Si–Si": 3.69}, "lowest_mixture_of_other_formulas": [{"formula": "Cu3SiS4", "space_group": "I-42m", "share_of_atoms": 0.571, "formation_energy_eV_per_atom": -0.536, "structure_is_from": "Alexandria"}, {"formula": "Cu2SiS3", "space_group": "Cc", "share_of_atoms": 0.429, "formation_energy_eV_per_atom": -0.551, "structure_is_from": "the Materials Project"}], "energy_above_that_mixture_meV_per_atom": 0}, "measured": ["Measured at an unlisted temperature: a = 16.216 Å, b = 6.317 Å, c = 9.597 Å and β = 92.38° (Dogguy et al., Acta Crystallographica B 38, 2014, 1982; COD 2107232). The relaxed volume is 0.5% smaller. In the measured cell, the relaxed fractional coordinates put every atom within 0.06 Å of its measured place.", "Measured on Cu5Si2S7 (monoclinic): density 4.1 g/cm³.", "Measured: volume 17.54 Å³/atom (diffraction)."], "notes_on_the_results": {"notes": ["Through their 4 S, Cu1, Cu2 and Cu5 each share corners with 8 Cu (Cu–S–Cu 100 to 112°) and 4 Si. Through their 4 S, Cu3 and Cu4 each share corners with 7 Cu (Cu–S–Cu 103 to 112°) and 5 Si. Through its 4 S, each Si shares corners with 11 Cu and 1 Si (Si–S–Si 111°).", "The crystal lies 8 meV per atom above another structure of this formula, one built by analogy with a form of Cu₅Sn₂S₇, in space group C2. That structure has a formation energy of −0.550 eV per atom and 17.4 Å³ per atom, and is listed with 14 atoms in its primitive cell. On its own mesh of k-points, that structure's gap is zero in r²SCAN.", "The relaxed crystal is itself among the listed phases, one from the Materials Project, and the Materials Project or the COD lists a sample in its space group.", "No lower state came from starting with parallel or opposed spins.", "Its Fermi level lies about 0.2 eV below a gap of about 2.1 eV, with 2 holes between them for every 28 atoms."]}, "run_times": {"relaxation_and_ground_state": ["The learned potential PET-MAD, first guess at the structure, which DFT may not use (28 atoms): 16 s on 4 vCPUs (AMD EPYC).", "r²SCAN single point, 16 runs: from 16 s (28 atoms, 72 k-points, light settings) to 62 s (28 atoms, 72 k-points, spin-polarised, light settings) on 16 vCPUs (AMD EPYC), summing to 9.9 min.", "r²SCAN relaxation (28 atoms, 80 k-points, 5 steps): 44 s on 16 vCPUs (AMD EPYC).", "r²SCAN single point with band energies (28 atoms, 108 k-points, bands at 157 k-points): 89 s on 16 vCPUs (AMD EPYC).", "Together these used 3.3 vCPU-hours."]}}